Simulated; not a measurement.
{"formula": "InSnCl3", "space_group": "R3c", "property": "electric field gradients and quadrupole couplings", "method": {"name": "r²SCAN+rVV10", "program": "dft", "known_error": "In our tests on 74 crystals, 83 quadrupole couplings of various elements lay typically 10% from the measured ones, and within 25% four times in five, though small ones can be far off."}, "notes": ["The gradients are for atoms at rest. Vzz is the tensor's principal value of largest size. A coupling is the size of eQVzz/h, for the isotope's tabulated quadrupole moment Q (Stone, IAEA, INDC(NDS)-0833, 2021).", "Spin–orbit coupling is left out, which can move the gradients at and beside In and Sn. In our tests it moved some heavy elements' by next to nothing, and Bi's in Bi₂Se₃ by over half.", "The remaining notes are on the crystal's structure and ground state.", "The gap of a halide in r²SCAN+rVV10 is typically 25 to 35% too narrow, by our tests."], "caution": "The crystal's structure or ground state is in some doubt; see the notes after the results.", "structure": {"cell": {"a": 8.131, "c": 15.473}, "sites": [["In", "6a", 0, 0, 0], ["Sn", "6a", 0, 0, 0.2543], ["Cl", "18b", 0.0949, 0.4057, 0.3153]], "relaxed_in": "r²SCAN+rVV10", "starting_structure": "a calculated one from the Alexandria database"}, "values": {"sites": {"In": {"Vzz_1e21_V_per_m2": -2.86, "asymmetry": 0.0, "isotope": "115In", "quadrupole_coupling_size_MHz": 53.4, "highest_NQR_line_MHz": 8.89}, "Sn": {"Vzz_1e21_V_per_m2": -12.7, "asymmetry": 0.0}, "Cl": {"Vzz_1e21_V_per_m2": 9.24, "asymmetry": 0.33, "Vzz_axis": "towards a neighbouring Sn", "isotope": "35Cl", "quadrupole_coupling_size_MHz": 18.3, "highest_NQR_line_MHz": 9.29}}}, "ground_state": {"method": "r²SCAN+rVV10", "program": "dft", "energy_above_hull_meV_per_atom": 56, "magnetic_order": "none"}, "notes_on_the_results": {"notes": ["By Löwdin's projections, Cl's p orbital along the axis of Vzz holds 1.69 electrons, and the two across it 1.87 each on average. These counts move charge from anions to cations, so they compare only between sites with like neighbours, and to about 0.03 electron. In our tests an imbalance of under 0.2 electron followed the gradient poorly.", "The remaining notes are on the crystal's structure and ground state.", "The crystal's relaxation moved far from the starting structure.", "Another structure of this formula, one from the Materials Project in space group Fmm2, lies 9 meV per atom below the crystal."]}, "run_times": {"this_property": ["r²SCAN+rVV10 single point with electric field gradients (10 atoms, 175 k-points): 35 s on 4 vCPUs (Intel Xeon).", "r²SCAN+rVV10 single point (10 atoms, 175 k-points): 36 s on 4 vCPUs (Intel Xeon).", "Together these used 4.7 vCPU-minutes."]}}